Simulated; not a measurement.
{"formula": "K2CdSb(SH)S3", "space_group": "P-1", "property": "surface energy and band edges", "of": {"face": "(0 0 1)", "termination": "K, with Sb at 0.35 Å beneath it as cut"}, "method": {"name": "r²SCAN+rVV10 on a slab, with HSE06 for the band edges that are marked so", "program": "dft", "known_error": "In our tests on ten faces, ionisation energies were on average 0.4 eV off in HSE06 and 0.8 in r²SCAN, and up to 1.1 and 1.7 too low (MgO), and seven faces' affinities 0.3 and 0.4 eV off on average, and up to 0.9 and 1.2; the surface energy is untested."}, "notes": ["The band edges are the crystal's own, and leave out the face's states in the gap.", "The cut breaks 11.2 K–S (3.26 to 3.49 Å) and 3.7 Sb–S (2.45 Å) bonds per nm², for the two new faces together.", "The slab is bare and stoichiometric. A learned potential (PET-OMat) chose its cut and starting positions, from which r²SCAN+rVV10 relaxed it, with its middle held. A reconstruction may have been missed.", "The values leave out spin–orbit coupling.", "The remaining notes are on the crystal's structure and ground state.", "The gap in r²SCAN+rVV10 is typically 20 to 30% too narrow, by our tests."], "caution": "Some of these results are doubtful; see the notes after them.", "structure": {"cell": {"a": 7.195, "b": 7.477, "c": 8.756, "alpha": 77.16, "beta": 88.62, "gamma": 87.39}, "sites": [["K", "2i", 0.203, 0.1533, 0.0564], ["K", "2i", 0.2613, 0.8798, 0.5741], ["Cd", "2i", 0.2591, 0.6157, 0.2042], ["Sb", "2i", 0.2605, 0.3786, 0.6146], ["H", "2i", 0.3842, 0.6365, 0.8766], ["S", "2i", 0.0012, 0.1841, 0.7065], ["S", "2i", 0.2064, 0.602, 0.9217], ["S", "2i", 0.3133, 0.2923, 0.362], ["S", "2i", 0.4892, 0.1658, 0.7631]], "relaxed_in": "r²SCAN+rVV10", "starting_structure": "a calculated one from the Open Quantum Materials Database", "slab": {"atoms": 54, "thickness_A": 25.6, "surface_cell": {"a": 7.2, "b": 7.48, "gamma": 87.4}}}, "values": {"surface_energy_J_per_m2": 0.39, "ionisation_energy_eV": 4.72, "electron_affinity_eV": 1.66, "ionisation_energy_hse06_eV": 5.02, "electron_affinity_hse06_eV": 1.41, "gap_at_face_eV": 2.85, "empty_surface_states_below_conduction_bottom_eV": 0.21, "tensile_surface_stress_averaged_over_directions_N_per_m": -0.3, "outer_atoms_move_out_from_slab_middle_A": {"K": -0.3}}, "ground_state": {"method": "r²SCAN+rVV10", "program": "dft", "energy_above_hull_meV_per_atom": 0, "magnetic_order": "none"}, "notes_on_the_results": {"notes": ["Relaxing forms new H–S bonds of 1.35 Å.", "It moves H atoms by up to 1.6 Å, so the values are of a face that has rearranged, and may no longer end as it was cut.", "Another cut of this face gives 0.34 J/m²."]}, "run_times": {"this_property": ["The learned potential PET-OMat, first guess at the structure, which DFT may not use (18 atoms): 12 s on 4 vCPUs (AMD EPYC).", "The learned potential PET-OMat, screening and relaxations of candidate slabs, 3 runs (at most 128 atoms): from 83 s (1 face) to 13 min (16 faces) on 16 vCPUs, summing to 16 min.", "r²SCAN+rVV10 relaxation in a fixed cell, 10 runs (cell with vacuum): from 28 s (36 atoms, 6 k-points, 6 steps) to 46 s (36 atoms, 9 k-points, 6 steps) on 16 vCPUs (AMD EPYC), summing to 6.1 min.", "r²SCAN+rVV10 single point, 18 runs: from 6 s (18 atoms, 24 k-points) to 30 s (54 atoms, 9 k-points, cell with vacuum) on 16 vCPUs (AMD EPYC), summing to 4.8 min.", "r²SCAN+rVV10 single point with band energies, 5 runs (54 atoms, cell with vacuum): from 44 s (6 k-points, bands at 17 k-points) to 53 s (9 k-points, bands at 20 k-points) on 16 vCPUs (AMD EPYC), summing to 4.0 min.", "r²SCAN+rVV10 single point with band energies (18 atoms, 18 k-points, bands at 1 k-point): 15 s on 4 vCPUs (AMD EPYC).", "HSE06 single point with band energies (18 atoms, 18 k-points, bands at 4 k-points): 24 s on 16 vCPUs (AMD EPYC).", "HSE06 single point, 5 runs (36 atoms, 4 k-points, cell with vacuum): 46 to 57 s each on 16 vCPUs (AMD EPYC), summing to 4.2 min.", "Together these used 9.4 vCPU-hours.", "These runs were for 5 cuts of its faces together."]}}